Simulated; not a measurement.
{"formula": "CuSn2Sb3", "space_group": "Cc", "property": "electric field gradients and quadrupole couplings", "method": {"name": "r²SCAN+rVV10", "program": "dft", "known_error": "In our tests on 74 crystals, 83 quadrupole couplings of various elements lay typically 10% from the measured ones, and within 25% four times in five, though small ones can be far off."}, "notes": ["The gradients are for atoms at rest. Vzz is the tensor's principal value of largest size. A coupling is the size of eQVzz/h, for the isotope's tabulated quadrupole moment Q (Stone, IAEA, INDC(NDS)-0833, 2021). A site's number counts its element's sites in the structure's order.", "Spin–orbit coupling is left out, which can move the gradients at and beside Sn and Sb. In our tests it moved some heavy elements' by next to nothing, and Bi's in Bi₂Se₃ by over half."], "caution": "Some of these results are doubtful; see the notes after them.", "values": {"sites": {"Cu": {"Vzz_1e21_V_per_m2": 1.69, "asymmetry": 0.84, "Vzz_axis": "at 84° to its shortest bond (to Sb)", "isotope": "63Cu", "quadrupole_coupling_size_MHz": 8.97, "highest_NQR_line_MHz": 4.98}, "Sn1": {"Vzz_1e21_V_per_m2": -5.4, "asymmetry": 0.14}, "Sn2": {"Vzz_1e21_V_per_m2": -5.86, "asymmetry": 0.17}, "Sb1": {"Vzz_1e21_V_per_m2": -18.7, "asymmetry": 0.07, "isotope": "121Sb", "quadrupole_coupling_size_MHz": 245, "highest_NQR_line_MHz": 73.5}, "Sb2": {"Vzz_1e21_V_per_m2": -20.7, "asymmetry": 0.11, "isotope": "121Sb", "quadrupole_coupling_size_MHz": 272, "highest_NQR_line_MHz": 81.5}, "Sb3": {"Vzz_1e21_V_per_m2": -36.6, "asymmetry": 0.41, "isotope": "121Sb", "quadrupole_coupling_size_MHz": 480, "highest_NQR_line_MHz": 140}}}, "structure": {"cell": {"a": 7.728, "b": 13.352, "c": 7.716, "beta": 109.68}, "sites": [["Cu", "4a", 0, 0.0805, 0], ["Sn", "4a", 0.0046, 0.2453, 0.5131], ["Sn", "4a", 0.023, 0.4178, 0.0136], ["Sb", "4a", 0.3488, 0.0826, 0.1227], ["Sb", "4a", 0.3939, 0.2642, 0.6215], ["Sb", "4a", 0.4093, 0.4332, 0.1558]], "relaxed_in": "r²SCAN+rVV10", "starting_structure": "a calculated one from the Alexandria database"}, "ground_state": {"method": "r²SCAN+rVV10", "program": "dft", "energy_above_hull_meV_per_atom": 39, "magnetic_order": "none"}, "notes_on_the_results": {"notes": ["By Löwdin's projections, Cu's d orbitals hold 9.77 electrons, and dxy + dx²−y² − (dxz + dyz)/2 − dz² is 0.00, with z along the axis of Vzz. These counts move charge from anions to cations, so they compare only between sites with like neighbours, and to about 0.03 electron. A positive imbalance makes Vzz more positive, but uneven p orbitals, which aren't counted, often outweigh it.", "At Sn1, Sn2, Sb1, Sb2 and Sb3, a coarser mesh of k-points may change the gradient by up to a quarter, or by 0.04 × 10²¹ V/m² where it is small.", "Where the asymmetry is near 1, Vzz's sign and axis say little."]}, "run_times": {"this_property": ["r²SCAN+rVV10 single point with electric field gradients, 2 runs (12 atoms): 26 s (252 k-points) and 58 s (525 k-points) on 16 vCPUs (AMD EPYC).", "r²SCAN+rVV10 single point (12 atoms, 252 k-points): 49 s on 16 vCPUs (AMD EPYC).", "Together these used 35 vCPU-minutes."]}}